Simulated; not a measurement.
{"series": "Crystals of M(C5H5)(CO)3 (C5H5 is c1cc[cH-]c1)", "what_changes": "the metal M, or the crystal's form", "about": "These values are gathered from the members' own records, and the series may have further members that aren't given here. A pair of members is compared in the methods that have both. The methods disagree on it if two put it in opposite orders, each by more than any stated margin, and it's otherwise too close to tell if one is within that margin. Signs are counted likewise. A percentage is null where the mean size is within the margin. Agreement between methods doesn't show that they're right.", "quantities": [{"quantity": "the static energy of sublimation, in kJ/mol", "methods_and_checks": ["Plane-wave PAW DFT in VASP 6.6.1, at 520 eV, without spin–orbit coupling. rev-vdW-DF2 relaxed the crystal, with its cell and in its starting symmetry unless a mode at Γ proved clearly unstable, and the free molecule. r²SCAN-D4, r²SCAN+rVV10 and, in all but the dearest crystals, PBE0-D4 are single points on those structures. The compound is taken to stay this crystal and to evaporate whole: melting, other crystal forms, the loss of a ligand and decomposition weren't calculated, so a value doesn't show that it can be sublimed. In a check against measurements, rev-vdW-DF2 met our marks for enthalpies and temperatures, but missed our mark for changes between like compounds. They're mostly halides, carbonyls, cyclopentadienyls and β-diketonates, with no amide or alkoxide. Some vibrations, single points and gases' shapes were redone after its first scores. On 69 measured crystals the enthalpy's mean error was 13% in rev-vdW-DF2, 13% in r²SCAN-D4, 19% in r²SCAN+rVV10 and 11% in PBE0-D4, with biases of +8%, +3%, +17% and +3%. Part of that is the measurements', as two of one compound differ by 13% on average, in the 39 that have several. In rev-vdW-DF2 the change between 92 like pairs was off by 14 kJ/mol (81% of its mean size), with the right sign in 40 of the 53 changes of 10 kJ/mol or more. On 29, the kelvins at which a measured pressure is reached were off by 8%, 12%, 8% and 12%, in that order of methods, and the pressures by a mean 1.0, 1.6, 1.0 and 1.7 powers of ten. For the 16 metal-organics, hypothetical packings included, log10 of the calculated pressure over the measured one averaged +1.2, +1.9, +0.1 and +2.4, and 9 M(acac)3's entropies of sublimation were 12 to 20% too high, which r²SCAN+rVV10's high enthalpies offset. Hypothetical packings were off by 24% in 25 enthalpies and 15% in 6 temperatures, in rev-vdW-DF2. The worst temperature, ZrBr4's, was off by -44%."], "members": [{"member": "Mn(C5H5)(CO)3 in P2_1/c, COD 4103816", "note": "Free Mn(C5H5)(CO)3 has 1 mode under 15 cm⁻¹ in size. Unless it's only a group's turning, such a mode swings too far in the harmonic model, and each may overstate the pressure two to four times.", "rev-vdW-DF2": 83.2, "r²SCAN-D4": 79.4, "r²SCAN+rVV10": 90.1, "PBE0-D4": 75.4}, {"member": "Re(C5H5)(CO)3 in P2_1/c, hypothetical, packed as its analogue in COD 4103816", "note": "Free Re(C5H5)(CO)3 has 1 mode under 15 cm⁻¹ in size. Unless it's only a group's turning, such a mode swings too far in the harmonic model, and each may overstate the pressure two to four times.", "rev-vdW-DF2": 90.7, "r²SCAN-D4": 87.9, "r²SCAN+rVV10": 99.4, "PBE0-D4": 87.9}], "agreement": {"margin": 2.0, "all methods": {"on_each_member's_sign": {"agree": 2, "disagree": 0}, "on_each_pair's_order": {"agree": 1, "disagree": 0}}, "r²SCAN-D4 against rev-vdW-DF2": {"on_each_member's_sign": {"agree": 2, "disagree": 0}, "on_each_pair's_order": {"agree": 1, "disagree": 0}, "mean_difference": -3.3, "mean_absolute_difference_as_percent_of_the_mean_size": 3.8, "mean_absolute_difference_in_changes_between_members_as_percent_of_their_mean_size": 13.3}, "r²SCAN+rVV10 against rev-vdW-DF2": {"on_each_member's_sign": {"agree": 2, "disagree": 0}, "on_each_pair's_order": {"agree": 1, "disagree": 0}, "mean_difference": 7.8, "mean_absolute_difference_as_percent_of_the_mean_size": 9.0, "mean_absolute_difference_in_changes_between_members_as_percent_of_their_mean_size": 24.0}, "PBE0-D4 against rev-vdW-DF2": {"on_each_member's_sign": {"agree": 2, "disagree": 0}, "on_each_pair's_order": {"agree": 1, "disagree": 0}, "mean_difference": -5.3, "mean_absolute_difference_as_percent_of_the_mean_size": 6.1, "mean_absolute_difference_in_changes_between_members_as_percent_of_their_mean_size": 66.7}}}, {"quantity": "the temperature at which the crystal's vapour pressure is 133 Pa, in K", "methods_and_checks": ["Plane-wave PAW DFT in VASP 6.6.1, at 520 eV, without spin–orbit coupling. rev-vdW-DF2 relaxed the crystal, with its cell and in its starting symmetry unless a mode at Γ proved clearly unstable, and the free molecule. r²SCAN-D4, r²SCAN+rVV10 and, in all but the dearest crystals, PBE0-D4 are single points on those structures. The compound is taken to stay this crystal and to evaporate whole: melting, other crystal forms, the loss of a ligand and decomposition weren't calculated, so a value doesn't show that it can be sublimed. Every method shares rev-vdW-DF2's harmonic vibrations. The crystal has no thermal expansion or disorder, which overstates the entropy of sublimation and the pressure. The gas is ideal, with one conformer and any mirror image. Above its melting point the real pressure is the liquid's, which is lower. In a check against measurements, rev-vdW-DF2 met our marks for enthalpies and temperatures, but missed our mark for changes between like compounds. They're mostly halides, carbonyls, cyclopentadienyls and β-diketonates, with no amide or alkoxide. Some vibrations, single points and gases' shapes were redone after its first scores. On 69 measured crystals the enthalpy's mean error was 13% in rev-vdW-DF2, 13% in r²SCAN-D4, 19% in r²SCAN+rVV10 and 11% in PBE0-D4, with biases of +8%, +3%, +17% and +3%. Part of that is the measurements', as two of one compound differ by 13% on average, in the 39 that have several. In rev-vdW-DF2 the change between 92 like pairs was off by 14 kJ/mol (81% of its mean size), with the right sign in 40 of the 53 changes of 10 kJ/mol or more. On 29, the kelvins at which a measured pressure is reached were off by 8%, 12%, 8% and 12%, in that order of methods, and the pressures by a mean 1.0, 1.6, 1.0 and 1.7 powers of ten. For the 16 metal-organics, hypothetical packings included, log10 of the calculated pressure over the measured one averaged +1.2, +1.9, +0.1 and +2.4, and 9 M(acac)3's entropies of sublimation were 12 to 20% too high, which r²SCAN+rVV10's high enthalpies offset. Hypothetical packings were off by 24% in 25 enthalpies and 15% in 6 temperatures, in rev-vdW-DF2. The worst temperature, ZrBr4's, was off by -44%."], "members": [{"member": "Mn(C5H5)(CO)3 in P2_1/c, COD 4103816", "note": "Free Mn(C5H5)(CO)3 has 1 mode under 15 cm⁻¹ in size. Unless it's only a group's turning, such a mode swings too far in the harmonic model, and each may overstate the pressure two to four times.", "rev-vdW-DF2": 313.0, "r²SCAN-D4": 297.0, "r²SCAN+rVV10": 341.0, "PBE0-D4": 281.0}, {"member": "Re(C5H5)(CO)3 in P2_1/c, hypothetical, packed as its analogue in COD 4103816", "note": "Free Re(C5H5)(CO)3 has 1 mode under 15 cm⁻¹ in size. Unless it's only a group's turning, such a mode swings too far in the harmonic model, and each may overstate the pressure two to four times.", "rev-vdW-DF2": 337.0, "r²SCAN-D4": 326.0, "r²SCAN+rVV10": 373.0, "PBE0-D4": 326.0}], "agreement": {"margin": 5.0, "all methods": {"on_each_member's_sign": {"agree": 2, "disagree": 0}, "on_each_pair's_order": {"agree": 1, "disagree": 0}}, "r²SCAN-D4 against rev-vdW-DF2": {"on_each_member's_sign": {"agree": 2, "disagree": 0}, "on_each_pair's_order": {"agree": 1, "disagree": 0}, "mean_difference": -13.5, "mean_absolute_difference_as_percent_of_the_mean_size": 4.2, "mean_absolute_difference_in_changes_between_members_as_percent_of_their_mean_size": 20.8}, "r²SCAN+rVV10 against rev-vdW-DF2": {"on_each_member's_sign": {"agree": 2, "disagree": 0}, "on_each_pair's_order": {"agree": 1, "disagree": 0}, "mean_difference": 32.0, "mean_absolute_difference_as_percent_of_the_mean_size": 9.8, "mean_absolute_difference_in_changes_between_members_as_percent_of_their_mean_size": 33.3}, "PBE0-D4 against rev-vdW-DF2": {"on_each_member's_sign": {"agree": 2, "disagree": 0}, "on_each_pair's_order": {"agree": 1, "disagree": 0}, "mean_difference": -21.5, "mean_absolute_difference_as_percent_of_the_mean_size": 6.6, "mean_absolute_difference_in_changes_between_members_as_percent_of_their_mean_size": 87.5}}}]}